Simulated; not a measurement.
{"material": "amorphous SiO₂/largely crystalline HfO₂ with an oxide layer of 50% B and 50% Mo", "family": "dipole layers between amorphous silica and largely crystalline hafnia", "design": {"dopant": "Mo", "codopant": "B", "share": 50}, "added_cations_1e14_per_cm2": {"B": 3.63, "Mo": 3.63}, "method": "Learned potentials made this structure. NEP89 quenched the two films, and PET-MAD relaxed them, and then, with every mass set to 25 u, melted the middle of the stack at 5000 K, held it at 3200 K for 4.5 ps, cooled it to 1400 K in 9 ps and then to 100 K, and relaxed it. r²SCAN at 500 eV (PAW, Γ point, dipole correction) then relaxed it for up to 12 steps, towards 0.12 eV/Å. Atoms tagged 0 stayed where the potentials put them, and those tagged 2 moved as one body. The undoped stacks' and crystalline oxides' values were calculated beforehand in the DFT code, with the same PAW files. A threshold shift is the vacuum step of a blank, which is the same stack with a layer of HfO₂, less this stack's.", "check_against_measurements": "This method missed its check: for six elements, differences between mean shifts were 0.32 V off, where 0.25 was allowed and predicting no change gives 0.44. That supports a large change's direction, and not its size. The other quantities are unchecked. No measured shift was compared for B. No measured shift was compared for Mo.", "limits": "There is no silicon channel, gate metal or fixed charge, and the layer was put at the interface by hand. The potentials have no explicit long-range electrostatics. PET-MAD's energies favour large dipoles more than r²SCAN's do, so it probably exaggerates differences between layers. The slab's free faces can set its gap. The melt's height is fixed by an assumed volume for each oxide, which the added thickness mostly repeats.", "note": "This is one small glass. Its step scatters from glass to glass by 0.6 to 1.2 V, depending on the layer, so only the mean of many is a prediction. A state's shares are as the DFT code divides it among the atoms, and another division would give other shares.", "zero_of_the_shifts": "The blank only adds HfO₂ to HfO₂, which should shift nothing, yet its vacuum step lies 0.26 ± 0.05 V from that of the stack with no layer, for an unknown cause. So the zero of these shifts is unsure by about that much, and those from the blank were mostly more negative than the measured ones. This layer's mean shift is negative from the blank and positive from the stack with no layer, so the calculation doesn't show which way it moves a threshold.", "threshold_shift_of_all_cells_V": {"mean": -0.224, "standard_error": 0.072, "cells": 122, "mean_from_the_stack_with_no_layer": 0.048}, "r2SCAN": {"vacuum_step_hafnia_less_silica_eV": -1.278, "slab_gap_eV": 2.308, "highest_filled_state_shares": {"Si": 0.0, "O": 0.95, "Hf": 0.05, "Mo": 0.0, "B": 0.0}, "lowest_empty_state_shares": {"Si": 0.01, "O": 0.37, "Hf": 0.03, "Mo": 0.58, "B": 0.01}, "threshold_shift_V": -0.348, "largest_force_left_eV_per_angstrom": 0.109, "dopants": {"B": {"effective_coordination_number": 3.16, "oxygen_bond_angstrom": 1.39, "share_of_its_oxygens_on_Si": 0.17, "share_of_its_oxygens_on_Hf": 0.5}, "Mo": {"effective_coordination_number": 4.17, "oxygen_bond_angstrom": 1.802, "share_of_its_oxygens_on_Si": 0.17, "share_of_its_oxygens_on_Hf": 0.5}}, "Si_O_Si_bridges": 45, "oxygens_on_one_Si": 6, "O_O_bonds": 0}, "structure_from_the_learned_potentials": {"cell_angstrom": [10.5, 10.5, 30.0], "elements": "Si Si O O Si O O Si O Si Si Si O O O O Si Si O O O O Si O O O O O Si O Si O O O O O Si O Si O Si O O O O O O O O O Si O Si Si Si Si O Si O O O O O Si Si O O O O O O Si O O O O O O Hf O O O O O Hf O O Hf O Hf O O Hf O O O Hf Hf O Hf Hf O O Hf O O O O Hf Hf O Hf Hf Hf O O O O Hf O O O O O O O Hf O Hf Hf O O Hf O O O O Hf Hf Hf O Hf O O O O O O Mo O O B O O O B Mo O B Mo O O O B Mo O O O O O", "tags": "10011110111001011101001010100101101010011100011111101000111000010011101011221221211222222111112112122221121222212121111222111111212221212121112211111111111111111111111111", "positions_angstrom": [[7.304, 4.228, 12.262], [10.06, 7.42, 6.479], [2.42, 7.739, 7.618], [3.674, 8.084, 9.925], [9.753, 9.84, 13.796], [0.574, 3.462, 9.591], [6.104, 5.843, 10.051], [6.4, 3.985, 7.026], [5.728, 10.05, 10.8], [2.419, 1.682, 12.22], [8.55, 1.733, 12.253], [7.18, 6.887, 6.173], [9.618, 8.591, 7.531], [3.975, 1.81, 12.592], [2.889, 2.609, 8.542], [0.697, 9.384, 9.994], [0.458, 3.525, 11.197], [7.447, 5.005, 9.628], [6.654, 5.325, 6.083], [0.078, 5.039, 11.588], [2.307, 5.9, 5.822], [6.117, 7.909, 5.442], [4.984, 5.261, 11.105], [0.992, 3.598, 7.016], [4.132, 4.224, 10.2], [8.722, 7.001, 5.614], [9.763, 7.583, 11.433], [6.251, 1.048, 8.59], [8.091, 9.01, 7.896], [5.725, 4.546, 12.365], [3.432, 8.661, 8.468], [2.147, 0.825, 10.851], [1.698, 1.109, 13.602], [0.709, 1.144, 8.463], [7.56, 3.798, 10.706], [4.889, 4.062, 7.595], [9.338, 6.049, 11.354], [2.571, 5.163, 8.296], [4.986, 8.916, 6.068], [1.812, 7.684, 11.724], [1.581, 0.143, 9.456], [1.794, 5.844, 15.435], [0.806, 8.001, 5.575], [0.138, 6.085, 7.24], [6.625, 2.439, 6.445], [6.461, 8.494, 12.98], [7.754, 1.126, 10.972], [8.203, 5.584, 12.45], [0.302, 9.628, 12.592], [8.748, 5.924, 9.84], [3.385, 7.793, 11.473], [2.778, 10.134, 8.461], [0.514, 8.582, 11.4], [1.266, 2.675, 8.351], [3.678, 4.028, 8.662], [6.469, 0.862, 6.965], [4.076, 6.384, 11.8], [5.487, 9.615, 12.348], [7.728, 2.899, 13.063], [7.447, 4.266, 8.225], [7.717, 10.283, 6.909], [4.834, 8.659, 7.674], [3.55, 8.438, 5.381], [6.89, 0.256, 9.917], [1.484, 5.181, 7.07], [7.299, 7.582, 7.659], [9.923, 2.394, 11.715], [7.862, 9.561, 9.386], [0.03, 10.038, 15.234], [5.354, 0.035, 6.04], [3.979, 8.997, 12.382], [2.321, 7.546, 6.003], [1.455, 8.384, 17.224], [3.504, 4.386, 17.306], [3.655, 4.402, 24.568], [6.1, 7.896, 24.616], [7.865, 5.668, 18.756], [6.42, 6.144, 22.804], [7.537, 0.897, 23.084], [2.632, 2.481, 18.937], [3.699, 6.141, 22.607], [5.212, 2.265, 14.611], [2.485, 7.934, 21.006], [8.954, 9.644, 22.607], [7.538, 4.396, 23.09], [8.908, 7.897, 24.564], [3.654, 0.897, 24.559], [2.289, 7.894, 23.085], [6.095, 0.892, 24.608], [1.389, 4.227, 18.997], [5.482, 1.295, 17.513], [4.145, 7.286, 16.68], [8.979, 9.66, 20.454], [10.248, 0.907, 20.731], [8.902, 0.899, 24.56], [5.01, 0.609, 20.299], [1.148, 7.955, 19.367], [10.202, 6.144, 24.193], [2.49, 0.831, 20.944], [2.289, 4.396, 23.09], [4.954, 9.642, 24.187], [6.419, 2.647, 22.801], [1.174, 9.645, 22.806], [4.728, 2.667, 16.433], [6.131, 4.024, 17.271], [6.099, 4.392, 24.619], [10.164, 6.687, 15.935], [8.948, 2.65, 22.607], [4.951, 6.143, 24.195], [2.285, 0.896, 23.088], [3.698, 2.652, 22.609], [9.006, 6.329, 20.43], [7.54, 7.894, 23.089], [3.844, 2.45, 20.521], [1.17, 6.144, 22.798], [7.768, 1.016, 20.982], [7.816, 7.895, 20.959], [1.557, 0.318, 17.167], [9.221, 2.758, 20.466], [8.906, 4.402, 24.565], [3.702, 9.642, 22.603], [1.168, 2.645, 22.798], [10.34, 7.908, 20.873], [7.032, 6.495, 14.932], [2.821, 4.306, 20.837], [7.83, 4.426, 20.93], [1.155, 0.882, 19.284], [10.432, 9.682, 18.882], [10.201, 9.644, 24.194], [3.771, 6.279, 20.483], [0.85, 7.892, 24.615], [0.845, 0.896, 24.617], [4.951, 2.645, 24.194], [5.293, 5.375, 19.512], [0.849, 4.392, 24.615], [1.855, 3.171, 11.935], [3.658, 7.895, 24.558], [3.904, 9.502, 20.533], [10.2, 2.645, 24.192], [9.865, 8.35, 16.945], [9.897, 7.166, 18.562], [6.645, 1.072, 19.162], [6.425, 9.643, 22.796], [8.948, 6.147, 22.607], [4.906, 7.905, 20.2], [2.801, 2.168, 15.852], [5.639, 2.966, 19.888], [5.696, 0.394, 13.317], [1.328, 1.218, 15.451], [10.394, 4.636, 20.321], [7.96, 8.669, 16.334], [4.373, 8.614, 16.215], [0.118, 2.343, 15.631], [5.449, 8.831, 15.438], [8.85, 0.617, 13.379], [0.594, 5.78, 16.268], [6.678, 4.38, 18.93], [7.895, 2.748, 18.894], [4.953, 1.517, 13.519], [3.467, 5.681, 16.106], [8.826, 8.531, 13.968], [7.729, 9.97, 18.93], [2.262, 6.212, 19.108], [2.31, 9.532, 17.362], [7.127, 8.147, 14.769], [0.642, 4.896, 17.274], [0.13, 2.57, 18.903], [2.604, 9.59, 18.899], [4.436, 5.042, 14.889], [3.486, 9.57, 16.55]]}, "structure_after_r2SCAN": {"cell_angstrom": [10.5, 10.5, 30.0], "elements": "Si Si O O Si O O Si O Si Si Si O O O O Si Si O O O O Si O O O O O Si O Si O O O O O Si O Si O Si O O O O O O O O O Si O Si Si Si Si O Si O O O O O Si Si O O O O O O Si O O O O O O Hf O O O O O Hf O O Hf O Hf O O Hf O O O Hf Hf O Hf Hf O O Hf O O O O Hf Hf O Hf Hf Hf O O O O Hf O O O O O O O Hf O Hf Hf O O Hf O O O O Hf Hf Hf O Hf O O O O O O Mo O O B O O O B Mo O B Mo O O O B Mo O O O O O", "tags": "10011110111001011101001010100101101010011100011111101000111000010011101011221221211222222111112112122221121222212121111222111111212221212121112211111111111111111111111111", "positions_angstrom": [[7.281, 4.279, 12.26], [10.06, 7.42, 6.479], [2.42, 7.739, 7.618], [3.653, 8.083, 9.922], [9.685, 9.898, 13.731], [0.569, 3.475, 9.576], [6.073, 5.865, 10.028], [6.4, 3.985, 7.026], [5.699, 10.053, 10.761], [2.429, 1.704, 12.142], [8.51, 1.788, 12.216], [7.18, 6.887, 6.173], [9.618, 8.591, 7.531], [3.994, 1.831, 12.447], [2.889, 2.609, 8.542], [0.687, 9.369, 9.96], [0.438, 3.543, 11.179], [7.421, 5.03, 9.617], [6.654, 5.325, 6.083], [0.053, 5.055, 11.568], [2.307, 5.9, 5.822], [6.117, 7.909, 5.442], [4.959, 5.288, 11.093], [0.992, 3.598, 7.016], [4.126, 4.224, 10.199], [8.722, 7.001, 5.614], [9.739, 7.602, 11.418], [6.251, 1.048, 8.59], [8.091, 9.01, 7.896], [5.707, 4.595, 12.357], [3.432, 8.661, 8.468], [2.124, 0.833, 10.805], [1.744, 1.074, 13.509], [0.709, 1.144, 8.463], [7.53, 3.837, 10.706], [4.889, 4.062, 7.595], [9.318, 6.07, 11.341], [2.571, 5.163, 8.296], [4.986, 8.916, 6.068], [1.784, 7.722, 11.746], [1.568, 0.131, 9.433], [1.665, 5.998, 15.243], [0.806, 8.001, 5.575], [0.138, 6.085, 7.24], [6.625, 2.439, 6.445], [6.425, 8.51, 12.919], [7.71, 1.166, 10.948], [8.187, 5.626, 12.445], [0.229, 9.686, 12.527], [8.724, 5.944, 9.829], [3.353, 7.814, 11.47], [2.778, 10.134, 8.461], [0.484, 8.601, 11.38], [1.266, 2.675, 8.351], [3.678, 4.028, 8.662], [6.469, 0.862, 6.965], [4.034, 6.398, 11.787], [5.454, 9.645, 12.311], [7.716, 2.952, 13.048], [7.447, 4.266, 8.225], [7.717, 10.283, 6.909], [4.834, 8.659, 7.674], [3.55, 8.438, 5.381], [6.877, 0.258, 9.907], [1.484, 5.181, 7.07], [7.299, 7.582, 7.659], [9.896, 2.413, 11.676], [7.865, 9.57, 9.385], [-0.03, 10.159, 15.151], [5.354, 0.035, 6.04], [3.948, 9.027, 12.366], [2.321, 7.546, 6.003], [1.355, 8.613, 17.08], [3.35, 4.586, 17.168], [3.51, 4.676, 24.385], [5.955, 8.171, 24.433], [7.709, 5.952, 18.57], [6.275, 6.419, 22.621], [7.392, 1.171, 22.901], [2.469, 2.73, 18.778], [3.554, 6.415, 22.425], [5.214, 2.409, 14.428], [2.35, 8.201, 20.83], [8.809, 9.918, 22.424], [7.392, 4.67, 22.907], [8.763, 8.171, 24.382], [3.509, 1.171, 24.376], [2.143, 8.168, 22.903], [5.95, 1.166, 24.426], [1.244, 4.48, 18.843], [5.376, 1.582, 17.297], [3.984, 7.45, 16.537], [8.824, 9.928, 20.264], [10.099, 1.167, 20.562], [8.756, 1.173, 24.377], [4.852, 0.876, 20.058], [1.012, 8.206, 19.212], [10.057, 6.418, 24.01], [2.349, 1.092, 20.771], [2.143, 4.67, 22.907], [4.808, 9.916, 24.004], [6.274, 2.921, 22.619], [1.029, 9.919, 22.623], [4.66, 2.935, 16.198], [6.013, 4.31, 17.072], [5.954, 4.666, 24.436], [10.071, 6.91, 15.77], [8.802, 2.924, 22.425], [4.806, 6.417, 24.012], [2.14, 1.17, 22.905], [3.553, 2.926, 22.426], [8.856, 6.604, 20.239], [7.395, 8.168, 22.906], [3.702, 2.711, 20.338], [1.024, 6.418, 22.616], [7.61, 1.297, 20.792], [7.668, 8.168, 20.77], [1.482, 0.544, 17.022], [9.057, 3.03, 20.28], [8.761, 4.676, 24.382], [3.556, 9.916, 22.42], [1.023, 2.919, 22.615], [10.194, 8.185, 20.705], [6.952, 6.602, 14.96], [2.679, 4.571, 20.656], [7.67, 4.696, 20.741], [1.006, 1.142, 19.13], [10.293, 9.938, 18.7], [10.056, 9.918, 24.012], [3.629, 6.54, 20.304], [0.705, 8.166, 24.432], [0.699, 1.17, 24.434], [4.805, 2.919, 24.011], [5.13, 5.649, 19.303], [0.704, 4.666, 24.433], [1.836, 3.189, 11.912], [3.512, 8.169, 24.375], [3.775, 9.764, 20.367], [10.054, 2.919, 24.009], [9.777, 8.579, 16.76], [9.778, 7.4, 18.402], [6.505, 1.352, 18.96], [6.279, 9.917, 22.613], [8.802, 6.421, 22.424], [4.767, 8.168, 20.031], [2.743, 2.366, 15.662], [5.486, 3.241, 19.695], [5.676, 0.43, 13.27], [1.294, 1.368, 15.303], [10.238, 4.901, 20.157], [7.834, 8.871, 16.263], [4.254, 8.765, 16.093], [0.071, 2.496, 15.348], [5.341, 8.949, 15.32], [8.783, 0.671, 13.336], [0.479, 5.98, 16.09], [6.529, 4.657, 18.744], [7.752, 3.027, 18.699], [4.957, 1.582, 13.401], [3.326, 5.847, 15.944], [8.762, 8.6, 13.939], [7.593, 10.254, 18.736], [2.119, 6.462, 18.94], [2.22, 9.741, 17.241], [7.033, 8.25, 14.735], [0.509, 5.107, 17.103], [-0.024, 2.827, 18.743], [2.474, 9.831, 18.75], [4.312, 5.169, 14.753], [3.405, 9.756, 16.435]]}, "run_times": ["melt and quench of 2 cells with the learned potential PET-MAD, 64 runs (170 atoms): 2,168 to 5,358 s each on 4 vCPUs (AMD EPYC, Intel Xeon).", "r²SCAN relaxation, 128 runs (170 atoms): 112 to 1,341 s each on 16 vCPUs (AMD EPYC, Intel Xeon).", "HSE06 single point, 4 runs (170 atoms): 652 to 922 s each on 16 vCPUs (AMD EPYC, Intel Xeon)."]}